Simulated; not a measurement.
{"material": "amorphous Be₂Nb₂O₇ on 4H-SiC", "family": "amorphous insulators on GaN and silicon carbide", "design": {"channel": "4H-SiC", "host": "Nb", "guest": "Be", "share": 0.5, "nitrogen": 0}, "what": "one cell of amorphous Be₂Nb₂O₇", "formula": "Be20Nb20O70", "method": "Quenched from the melt with the learned potential PET-MAD, which also gave the vibrations, and relaxed with its cell in r²SCAN (our DFT code). The gap with vibrations is from one snapshot, so its difference from the gap at rest is noisy. A gap is at Γ. It passes over one filled level for every 20 anions, and up to as many empty ones that are spread over fewer than ten atoms. Our DFT code is version 0.2.0, and VASP is version 6.6.1, in our patched build r10. PET-MAD gives forces in two ways, as the gradient of its energy and by a quicker direct prediction, which needn't agree with it. This cell was quenched with the gradient, and the glasses in the method's own check against measurements with the direct forces. The optical permittivity is from r²SCAN in VASP.", "check_against_measurements": {"summary": "Barriers for holes were compared with 18 photoemission values from three groups, mostly of simple oxides on GaN. A change of insulator within one group's values was 0.63 eV off, against 1.03 eV for predicting no change, but among the metal oxides alone it was hardly better than predicting no change. Barriers for electrons failed the same check (1.6 eV off, no better than no change), and oxynitrides, the interface's own dipole and the other properties are unchecked.", "properties": {"barrier for holes": {"bar": "missed, with an error in a change of 0.63 eV, where 0.5 was allowed and predicting no change gives 1.03", "least_change_taken_as_resolved": "0.65 eV"}}, "failed": {"barrier for electrons": "an error in a change of 1.63 eV, against a bar of 0.50 and 1.60 for predicting no change"}}, "known_limit": "Against 12 measured cases on GaN and SiC, ten of this method's conduction edges were within about 0.8 eV, as often high as low. MgO's was about 3 eV too low, and that of an oxide of Al and Ti 1.5 eV too high. So a change in the barrier for electrons between insulators was no better than predicting none.", "caveats": ["By our own rule, a cell is partly crystallised if its cations' strongest Bragg peak is over half a perfect crystal's. Glassy ones have 0.15 to 0.4 of it, and some lie between.", "The hybrid's gaps of these glasses can miss those of real films by about 2 eV either way. Silica's is 9.9 eV against a measured 8.9 (Afanas'ev and Stesmans, 2000), and MgO's barriers on GaN are 2.3 eV for holes and 0.1 for electrons, against a measured 1.2 and 2.8 (Supardan and colleagues, 2019)."], "quench_ps": 15.0, "partly_crystallised": false, "density_g_cm3": 3.715, "optical_permittivity_zz": 3.759, "gap_ev": {"r2scan": 3.597, "hse06": 4.67, "dielectric_dependent_pbe0": 5.587, "dielectric_dependent_pbe0_with_vibrations": 5.261}, "cations": {"Be": {"anions_around": 3.5, "median_bond_angstrom": 1.581}, "Nb": {"anions_around": 5.45, "median_bond_angstrom": 1.96}}, "largest_force_left_ev_angstrom": 0.032, "structure_from_learned_potential": {"lattice_angstrom": [[11.236, 0.0, 0.0], [0.0, 11.236, 0.0], [0.0, 0.0, 11.236]], "sites_fractional": [["Be", 0.8419, 0.6802, 0.0522], ["O", 0.8504, 0.9488, 0.359], ["O", 0.9034, 0.4003, 0.5875], ["Nb", 0.0135, 0.9792, 0.6846], ["O", 0.8007, 0.3958, 0.0182], ["Nb", 0.6841, 0.2449, 0.3488], ["O", 0.9907, 0.9323, 0.5343], ["O", 0.2452, 0.2133, 0.5939], ["Nb", 0.5292, 0.9029, 0.5199], ["O", 0.9296, 0.6012, 0.1284], ["O", 0.7983, 0.1607, 0.4802], ["O", 0.4068, 0.0899, 0.2004], ["O", 0.2791, 0.1186, 0.3883], ["Nb", 0.7825, 0.6243, 0.68], ["O", 0.177, 0.0024, 0.7245], ["Be", 0.2093, 0.6407, 0.5543], ["O", 0.8745, 0.6374, 0.5112], ["Nb", 0.1756, 0.4921, 0.8694], ["O", 0.4376, 0.4145, 0.6012], ["O", 0.2413, 0.4181, 0.2027], ["Nb", 0.0309, 0.6768, 0.2281], ["O", 0.1711, 0.1917, 0.16], ["O", 0.6741, 0.3144, 0.2005], ["Nb", 0.4685, 0.8515, 0.9093], ["O", 0.8775, 0.8177, 0.1634], ["Be", 0.4062, 0.7377, 0.6606], ["O", 0.9987, 0.9756, 0.0152], ["Be", 0.9751, 0.8407, 0.0449], ["O", 0.7746, 0.7731, 0.7403], ["Nb", 0.45, 0.3061, 0.9017], ["O", 0.0959, 0.7793, 0.1056], ["O", 0.5321, 0.7806, 0.6286], ["Nb", 0.6692, 0.4736, 0.1267], ["Be", 0.9643, 0.4434, 0.7185], ["Nb", 0.9393, 0.2575, 0.5116], ["O", 0.0014, 0.8237, 0.7585], ["Be", 0.2513, 0.7595, 0.856], ["Be", 0.9835, 0.9137, 0.3912], ["O", 0.1893, 0.5218, 0.4898], ["O", 0.3937, 0.7243, 0.1903], ["O", 0.8834, 0.3703, 0.8151], ["O", 0.715, 0.618, 0.0397], ["Be", 0.2534, 0.2989, 0.1355], ["O", 0.4744, 0.7838, 0.396], ["O", 0.511, 0.2263, 0.3862], ["Nb", 0.8909, 0.0847, 0.9578], ["Be", 0.9954, 0.7026, 0.4944], ["O", 0.4268, 0.0126, 0.6089], ["O", 0.0072, 0.7694, 0.3706], ["O", 0.0634, 0.4384, 0.9729], ["Be", 0.2222, 0.8343, 0.0862], ["Be", 0.4258, 0.1205, 0.3398], ["O", 0.4672, 0.9896, 0.3738], ["Be", 0.7634, 0.0303, 0.433], ["O", 0.9942, 0.5183, 0.3409], ["O", 0.5748, 0.309, 0.7856], ["Be", 0.6552, 0.624, 0.9132], ["O", 0.2695, 0.9096, 0.1955], ["O", 0.359, 0.7901, 0.7762], ["O", 0.7695, 0.0293, 0.0714], ["O", 0.1602, 0.6595, 0.8205], ["Nb", 0.767, 0.934, 0.2112], ["Nb", 0.4548, 0.3997, 0.4508], ["O", 0.5568, 0.717, 0.9068], ["O", 0.84, 0.3429, 0.372], ["O", 0.6919, 0.082, 0.3031], ["O", 0.0856, 0.2871, 0.4206], ["O", 0.0678, 0.0015, 0.3148], ["Nb", 0.7913, 0.5028, 0.4275], ["Be", 0.2273, 0.2342, 0.4569], ["O", 0.7037, 0.5391, 0.8111], ["O", 0.56, 0.9762, 0.8533], ["O", 0.4821, 0.9051, 0.0683], ["O", 0.6789, 0.9565, 0.5158], ["O", 0.5858, 0.4074, 0.9771], ["Nb", 0.7235, 0.3484, 0.8692], ["O", 0.5085, 0.5043, 0.1595], ["Be", 0.4379, 0.1653, 0.0926], ["Be", 0.9411, 0.3645, 0.9594], ["O", 0.8923, 0.7654, 0.9558], ["Be", 0.0534, 0.6918, 0.7221], ["O", 0.3296, 0.4143, 0.8589], ["Be", 0.4133, 0.6689, 0.4424], ["O", 0.0938, 0.7002, 0.589], ["O", 0.3666, 0.2827, 0.0609], ["O", 0.9612, 0.2251, 0.9842], ["O", 0.7305, 0.1759, 0.8912], ["Nb", 0.3079, 0.1009, 0.685], ["O", 0.3369, 0.6843, 0.5579], ["O", 0.9398, 0.5885, 0.7331], ["Nb", 0.1493, 0.4495, 0.3559], ["O", 0.5241, 0.1628, 0.9872], ["O", 0.9981, 0.1559, 0.6232], ["O", 0.2993, 0.3396, 0.404], ["O", 0.7341, 0.5463, 0.2789], ["Nb", 0.4509, 0.8841, 0.2343], ["O", 0.4187, 0.549, 0.3747], ["O", 0.1883, 0.6146, 0.2631], ["Be", 0.8831, 0.7975, 0.8273], ["O", 0.2892, 0.5743, 0.0208], ["O", 0.6861, 0.5596, 0.5563], ["Be", 0.6124, 0.0939, 0.9098], ["O", 0.8928, 0.0269, 0.7959], ["O", 0.1049, 0.4311, 0.7381], ["O", 0.6379, 0.3942, 0.4351], ["Nb", 0.2029, 0.0608, 0.2517], ["O", 0.2852, 0.8323, 0.9666], ["O", 0.6273, 0.854, 0.2312], ["Nb", 0.3459, 0.5663, 0.1686], ["O", 0.3617, 0.1767, 0.8184]]}, "structure_after_r2scan": {"lattice_angstrom": [[10.96, -0.072, -0.195], [-0.072, 11.321, -0.032], [-0.195, -0.032, 11.382]], "sites_fractional": [["Be", 0.8404, 0.6854, 0.0545], ["O", 0.8563, 0.9542, 0.3369], ["O", 0.8988, 0.4008, 0.5847], ["Nb", 0.0108, 0.9758, 0.6773], ["O", 0.8081, 0.3976, 0.0174], ["Nb", 0.6868, 0.241, 0.3428], ["O", 0.9776, 0.926, 0.5301], ["O", 0.252, 0.2201, 0.5979], ["Nb", 0.5338, 0.9086, 0.5142], ["O", 0.9308, 0.5985, 0.1268], ["O", 0.8007, 0.1558, 0.4666], ["O", 0.3891, 0.1233, 0.2081], ["O", 0.2802, 0.1208, 0.3971], ["Nb", 0.7752, 0.624, 0.6777], ["O", 0.181, 0.9975, 0.7022], ["Be", 0.2124, 0.6406, 0.5608], ["O", 0.8732, 0.6394, 0.5105], ["Nb", 0.1793, 0.4907, 0.8669], ["O", 0.4528, 0.4182, 0.6007], ["O", 0.2391, 0.4133, 0.2063], ["Nb", 0.0323, 0.6746, 0.2299], ["O", 0.1527, 0.1933, 0.1676], ["O", 0.6776, 0.3142, 0.1969], ["Nb", 0.4686, 0.8559, 0.9178], ["O", 0.8621, 0.8087, 0.1533], ["Be", 0.4092, 0.7518, 0.6653], ["O", 0.9809, 0.9787, 0.0341], ["Be", 0.968, 0.8416, 0.0499], ["O", 0.7745, 0.7726, 0.7357], ["Nb", 0.4464, 0.299, 0.9026], ["O", 0.0935, 0.7832, 0.1143], ["O", 0.5351, 0.7994, 0.6326], ["Nb", 0.6775, 0.4707, 0.1235], ["Be", 0.9598, 0.4447, 0.7163], ["Nb", 0.9403, 0.2587, 0.5109], ["O", 0.0045, 0.8241, 0.7572], ["Be", 0.2497, 0.7632, 0.8548], ["Be", 0.9856, 0.9107, 0.3858], ["O", 0.1911, 0.523, 0.4949], ["O", 0.3845, 0.7151, 0.1948], ["O", 0.88, 0.3725, 0.812], ["O", 0.7128, 0.6162, 0.0379], ["Be", 0.2369, 0.2965, 0.1321], ["O", 0.4752, 0.7789, 0.4022], ["O", 0.5171, 0.2244, 0.3922], ["Nb", 0.886, 0.087, 0.9523], ["Be", 0.9947, 0.7068, 0.4944], ["O", 0.4402, 0.0269, 0.5987], ["O", 0.005, 0.7669, 0.3696], ["O", 0.07, 0.4357, 0.9713], ["Be", 0.2221, 0.8365, 0.0886], ["Be", 0.4246, 0.1232, 0.3428], ["O", 0.4618, 0.9856, 0.3637], ["Be", 0.767, 0.0274, 0.4142], ["O", 0.9921, 0.5159, 0.3457], ["O", 0.57, 0.3057, 0.7863], ["Be", 0.6532, 0.6256, 0.911], ["O", 0.2768, 0.9167, 0.1918], ["O", 0.3565, 0.8026, 0.7774], ["O", 0.7396, 0.0244, 0.0496], ["O", 0.1635, 0.6575, 0.8188], ["Nb", 0.7586, 0.9335, 0.1961], ["Nb", 0.464, 0.402, 0.4531], ["O", 0.5595, 0.7237, 0.9047], ["O", 0.8455, 0.3394, 0.3699], ["O", 0.688, 0.0806, 0.2864], ["O", 0.0866, 0.2873, 0.4257], ["O", 0.0803, 0.9919, 0.321], ["Nb", 0.7967, 0.5023, 0.4269], ["Be", 0.2308, 0.2358, 0.4609], ["O", 0.6982, 0.542, 0.8092], ["O", 0.5592, 0.983, 0.8762], ["O", 0.4881, 0.9, 0.0811], ["O", 0.6896, 0.9526, 0.5002], ["O", 0.5845, 0.407, 0.977], ["Nb", 0.7204, 0.3509, 0.8686], ["O", 0.5113, 0.4979, 0.1625], ["Be", 0.4267, 0.1826, 0.0988], ["Be", 0.9456, 0.3631, 0.9579], ["O", 0.8952, 0.7619, 0.953], ["Be", 0.0542, 0.6915, 0.7205], ["O", 0.3327, 0.4122, 0.8508], ["Be", 0.4168, 0.665, 0.4514], ["O", 0.0964, 0.7027, 0.5902], ["O", 0.3447, 0.2859, 0.0488], ["O", 0.9659, 0.2241, 0.9774], ["O", 0.7304, 0.1827, 0.902], ["Nb", 0.3156, 0.1006, 0.6779], ["O", 0.3439, 0.6835, 0.5654], ["O", 0.9381, 0.5887, 0.7294], ["Nb", 0.1525, 0.4496, 0.3613], ["O", 0.5236, 0.1709, 0.0066], ["O", 0.9935, 0.1513, 0.6201], ["O", 0.3016, 0.3414, 0.4077], ["O", 0.7402, 0.543, 0.2768], ["Nb", 0.4503, 0.8643, 0.2392], ["O", 0.42, 0.5487, 0.3789], ["O", 0.1888, 0.6078, 0.2662], ["Be", 0.8867, 0.7943, 0.8261], ["O", 0.292, 0.5645, 0.0213], ["O", 0.6798, 0.5629, 0.5484], ["Be", 0.6249, 0.0886, 0.9575], ["O", 0.8995, 0.0274, 0.7972], ["O", 0.1026, 0.4303, 0.7365], ["O", 0.647, 0.3915, 0.4312], ["Nb", 0.2072, 0.0664, 0.2534], ["O", 0.2823, 0.8296, 0.97], ["O", 0.6319, 0.8439, 0.2442], ["Nb", 0.3469, 0.5519, 0.1692], ["O", 0.3636, 0.1653, 0.8204]]}, "run_times": ["r²SCAN and HSE06 on the channel's crystal in our DFT code (8 atoms): 8 s on 16 vCPUs (Intel Xeon).", "melt and quench of the insulator on the channel with PET-MAD, 10 runs (290 atoms): 595 to 2,209 s each on 16 vCPUs (AMD EPYC, Intel Xeon).", "r²SCAN relaxation of the stack in our DFT code, 10 runs (386 atoms): 203 to 293 s each on 16 vCPUs (Intel Xeon).", "melt, quench and vibrations of the glass with PET-MAD, on its energy's gradient, 6 runs (110 atoms): 6,662 to 7,071 s each on 4 vCPUs (AMD EPYC).", "r²SCAN relaxation of the glass in our DFT code, 6 runs (110 atoms): 147 to 1,696 s each on 16 vCPUs (AMD EPYC, Intel Xeon).", "levels of the glass in our DFT code, once with HSE06 and twice with dielectric-dependent PBE0, 6 runs (110 atoms): 192 to 618 s each on 16 vCPUs (AMD EPYC)."]}